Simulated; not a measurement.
{"formula": "Ba2Hg3Sn", "space_group": "Cm", "property": "Mössbauer parameters", "of": {"nucleus": "119Sn"}, "method": {"name": "r²SCAN", "program": "dft", "known_error": "In our tests its isomer shifts missed 27 measured ones by 0.12 mm/s on average, and its splittings were typically a quarter off, and too large for tin(II)."}, "notes": ["The parameters are for atoms at rest. Velocities are for the γ ray of 23.87 keV. The splitting has the sign of eQVzz, for the excited level's tabulated quadrupole moment Q of −132 mb (Stone, IAEA, INDC(NDS)-0833, 2021).", "The isomer shift is against CaSnO₃ or SnO₂, from the density at the nucleus by a straight line that is fitted to the measured shifts of 27 sites. How well it ranks similar crystals hasn't been tested.", "Spin–orbit coupling is left out, which can move the gradients at and beside Hg and Sn. In our tests it moved some heavy elements' by next to nothing, and Bi's in Bi₂Se₃ by over half."], "values": {"sites": {"Sn": {"isomer_shift_mm_per_s": 2.16, "quadrupole_splitting_mm_per_s": 0.46, "Vzz_1e21_V_per_m2": -5.3, "asymmetry": 0.5, "Vzz_axis": "at 78° to its shortest bond (to Hg)"}}}, "structure": {"cell": {"a": 12.161, "b": 5.145, "c": 8.323, "beta": 132.63}, "sites": [["Ba", "2a", 0, 0, 0], ["Ba", "2a", 0.0603, 0, 0.5721], ["Hg", "2a", 0.3571, 0, 0.5609], ["Hg", "2a", 0.6939, 0, 0.4142], ["Hg", "2a", 0.692, 0, 0.9795], ["Sn", "2a", 0.368, 0, 0.1724]], "relaxed_in": "r²SCAN", "starting_structure": "a calculated one from the Alexandria database"}, "ground_state": {"method": "r²SCAN", "program": "dft", "energy_above_hull_meV_per_atom": 0, "magnetic_order": "none"}, "notes_on_the_results": {"notes": ["By Löwdin's projections, Sn's valence shell holds 1.55 s and 3.41 p electrons, of which the p orbital along the axis of Vzz holds 1.18 electrons, and the two across it 1.12 each on average. These counts move charge from anions to cations, so they compare only between sites with like neighbours, and to about 0.03 electron. In our tests an imbalance of under 0.2 electron followed the gradient poorly. In a few test crystals an s electron was worth about +3.6 mm/s of shift, and a p electron −0.4."]}, "run_times": {"this_property": ["r²SCAN single point with electric field gradients, 2 runs (6 atoms): 31 s (1,080 k-points) and 47 s (2,304 k-points) on 16 vCPUs (Intel Xeon).", "r²SCAN single point (6 atoms, 480 k-points): 96 s on 4 vCPUs (Intel Xeon).", "Together these used 27 vCPU-minutes."]}}